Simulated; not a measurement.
{"formula": "C7H6N2S", "space_group": "P2_1/m", "property": "electric field gradients and quadrupole couplings", "method": {"name": "r²SCAN+rVV10", "program": "dft", "known_error": "In our tests on 74 crystals, 83 quadrupole couplings of various elements lay typically 10% from the measured ones, and within 25% four times in five, though small ones can be far off."}, "notes": ["The gradients are for atoms at rest. Vzz is the tensor's principal value of largest size. A coupling is the size of eQVzz/h, for the isotope's tabulated quadrupole moment Q (Stone, IAEA, INDC(NDS)-0833, 2021). A site's number counts its element's sites in the structure's order.", "Our tests had no ²H, and no ¹⁴N in a molecule. Where water or a CH₃, NH₃ or NH₄ group turns, a measured coupling is an average, and can be far smaller.", "The remaining notes are on the crystal's structure and ground state.", "In a crystal of molecules, the gap in r²SCAN+rVV10 was typically 35 to 45% narrower than by G₀W₀ in our tests."], "structure": {"cell": {"a": 4.79, "b": 8.565, "c": 8.032, "beta": 92.68}, "sites": [["C", "2e", 0.1696, 0.25, 0.4717], ["C", "4f", 0.2123, 0.6685, 0.9328], ["C", "4f", 0.3713, 0.5829, 0.8243], ["C", "4f", 0.4661, 0.1681, 0.2811], ["H", "4f", 0.0871, 0.6086, 1.0216], ["H", "4f", 0.22, 0.0103, 0.4188], ["H", "4f", 0.3696, 0.0435, 0.8232], ["N", "4f", 0.2845, 0.1228, 0.4008], ["S", "2e", 0.9333, 0.25, 0.6209]], "relaxed_in": "r²SCAN+rVV10", "starting_structure": "a measured one from the Crystallography Open Database"}, "values": {"sites": {"C1": {"Vzz_1e21_V_per_m2": -1.71, "asymmetry": 0.75}, "C2": {"Vzz_1e21_V_per_m2": 2.59, "asymmetry": 0.08}, "C3": {"Vzz_1e21_V_per_m2": 2.18, "asymmetry": 0.33}, "C4": {"Vzz_1e21_V_per_m2": -2.61, "asymmetry": 0.19}, "H1": {"Vzz_1e21_V_per_m2": 2.91, "asymmetry": 0.07, "isotope": "2H", "quadrupole_coupling_size_MHz": 0.201, "highest_NQR_line_MHz": 0.154}, "H2": {"Vzz_1e21_V_per_m2": 3.02, "asymmetry": 0.18, "isotope": "2H", "quadrupole_coupling_size_MHz": 0.209, "highest_NQR_line_MHz": 0.166}, "H3": {"Vzz_1e21_V_per_m2": 2.87, "asymmetry": 0.08, "isotope": "2H", "quadrupole_coupling_size_MHz": 0.199, "highest_NQR_line_MHz": 0.153}, "N": {"Vzz_1e21_V_per_m2": -6.35, "asymmetry": 0.35, "Vzz_axis": "at 88° to the line to its nearest atom, an H", "isotope": "14N", "quadrupole_coupling_size_MHz": 3.14, "highest_NQR_line_MHz": 2.63}, "S": {"Vzz_1e21_V_per_m2": 21.8, "asymmetry": 0.33, "isotope": "33S", "quadrupole_coupling_size_MHz": 36.5, "highest_NQR_line_MHz": 18.6}}}, "ground_state": {"method": "r²SCAN+rVV10", "program": "dft", "energy_above_hull_meV_per_atom": 147, "magnetic_order": "none"}, "notes_on_the_results": {"notes": ["By Löwdin's projections, N's p orbital along the axis of Vzz holds 1.54 electrons, and the two across it 1.24 each on average. These counts move charge from anions to cations, so they compare only between sites with like neighbours, and to about 0.03 electron. In our tests such counts followed large changes of a gradient, but not always those of about 10%.", "The remaining notes are on the crystal's structure and ground state.", "Its volume ends 6% smaller than in the measured structure from which it began. The calculation leaves out thermal and zero-point expansion."]}, "run_times": {"this_property": ["r²SCAN+rVV10 single point with electric field gradients (32 atoms, 120 k-points): 10 s on 16 vCPUs (Intel Xeon).", "r²SCAN+rVV10 single point (32 atoms, 120 k-points): 11 s on 16 vCPUs (AMD EPYC).", "Together these used 5.6 vCPU-minutes."]}}